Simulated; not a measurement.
{"material": "amorphous SiO₂/largely crystalline HfO₂ with an oxide layer of 50% Pr and 50% W", "family": "dipole layers between amorphous silica and largely crystalline hafnia", "design": {"dopant": "Pr", "codopant": "W", "share": 50}, "added_cations_1e14_per_cm2": {"Pr": 3.63, "W": 3.63}, "method": "Learned potentials made this structure. NEP89 quenched the two films, and PET-MAD relaxed them, and then, with every mass set to 25 u, melted the middle of the stack at 5000 K, held it at 3200 K for 4.5 ps, cooled it to 1400 K in 9 ps and then to 100 K, and relaxed it. r²SCAN in our DFT code at 500 eV (PAW, Γ point, dipole correction) then relaxed it for up to 12 steps, towards 0.12 eV/Å. Atoms tagged 0 stayed where the potentials put them, and those tagged 2 moved as one body. The undoped stacks' and crystalline oxides' values were calculated beforehand in our DFT code, with the same PAW files. A threshold shift is the vacuum step of a blank, which is the same stack with a layer of HfO₂, less this stack's. The learned potential is poor for open 4f shells, so it melted La in place of Pr, and only the DFT relaxation tells the two apart. There Pr is trivalent, with its 4f electrons held in the core, so their levels are left out of the gap.", "check_against_measurements": "This method missed its check: for six elements, differences between mean shifts were 0.32 V off, where 0.25 was allowed and predicting no change gives 0.44. That supports a large change's direction, and not its size. The other quantities are unchecked. No measured shift was compared for Pr. No measured shift was compared for W.", "limits": "There is no silicon channel, gate metal or fixed charge, and the layer was put at the interface by hand. The potentials have no explicit long-range electrostatics. PET-MAD's energies favour large dipoles more than r²SCAN's do, so it probably exaggerates differences between layers. The slab's free faces can set its gap. The melt's height is fixed by an assumed volume for each oxide, which the added thickness mostly repeats.", "note": "This is one small glass. Its step scatters from glass to glass by 0.6 to 1.2 V, depending on the layer, so only the mean of many is a prediction. A state's shares are as our DFT code divides it among the atoms, and another division would give other shares.", "caution": "Some of these results are doubtful; see the notes after them.", "zero_of_the_shifts": "The blank only adds HfO₂ to HfO₂, which should shift nothing, yet its vacuum step lies 0.26 ± 0.05 V from that of the stack with no layer, for an unknown cause. So the zero of these shifts is unsure by about that much, and those from the blank were mostly more negative than the measured ones.", "threshold_shift_of_all_cells_V": {"mean": -0.408, "standard_error": 0.081, "cells": 127, "mean_from_the_stack_with_no_layer": -0.145}, "r2SCAN": {"vacuum_step_hafnia_less_silica_eV": -1.798, "slab_gap_eV": 2.779, "highest_filled_state_shares": {"O": 0.96, "Si": 0.03, "Hf": 0.0, "Pr": 0.01, "W": 0.0}, "lowest_empty_state_shares": {"O": 0.38, "Si": 0.01, "Hf": 0.02, "Pr": 0.02, "W": 0.56}, "threshold_shift_V": 0.19, "largest_force_left_eV_per_angstrom": 0.493, "dopants": {"Pr": {"effective_coordination_number": 5.51, "oxygen_bond_angstrom": 2.408, "share_of_its_oxygens_on_Si": 0.33, "share_of_its_oxygens_on_Hf": 0.58}, "W": {"effective_coordination_number": 4.36, "oxygen_bond_angstrom": 1.83, "share_of_its_oxygens_on_Si": 0.11, "share_of_its_oxygens_on_Hf": 0.68}}, "Si_O_Si_bridges": 43, "oxygens_on_one_Si": 10, "O_O_bonds": 0}, "structure_from_the_learned_potentials": {"cell_angstrom": [10.5, 10.5, 30.0], "elements": "O O O Si O Si O Si O O O Si Si O Si O Si O O Si O O O Si Si O O O Si Si O Si O Si O Si O Si O Si O O Si O Si O O O O Si O O O O O O O O O O Si O Si O Si O O O O O Si O Hf Hf O Hf O O O O O O Hf O Hf Hf O Hf O Hf O O O O O Hf Hf Hf O O Hf O Hf O O O O Hf Hf O O O Hf O O O Hf O O Hf O O O Hf O O O O O O Hf O Hf O O O Hf O O Hf O O Hf O O Pr O O O O Pr O O O Pr W O O W O W Pr W O O O O O O O", "tags": "11101001101000111110100100000011100101010110010010110101001111001000111022211212212212111122111211121212112121212212112221222121211121221212122111111111111111111111111111", "positions_angstrom": [[2.393, 5.77, 9.817], [3.81, 1.808, 11.906], [4.511, 0.358, 9.795], [3.048, 6.274, 8.454], [5.528, 5.659, 9.591], [3.704, 4.766, 5.989], [3.866, 1.414, 7.499], [4.646, 0.487, 11.402], [9.352, 6.326, 12.884], [5.513, 8.206, 5.374], [6.527, 5.402, 12.024], [8.765, 9.824, 6.307], [5.03, 0.634, 8.316], [2.208, 0.648, 5.55], [2.557, 8.89, 11.725], [6.178, 0.639, 11.845], [5.668, 7.18, 9.031], [7.189, 9.328, 13.48], [8.401, 1.595, 9.839], [8.962, 6.721, 6.498], [6.108, 4.189, 18.874], [8.94, 5.704, 7.778], [10.147, 10.12, 5.462], [2.313, 5.716, 11.399], [7.987, 1.631, 8.294], [7.657, 6.452, 5.528], [0.04, 3.918, 8.935], [5.44, 9.821, 7.425], [5.764, 9.775, 5.818], [8.961, 4.293, 8.574], [4.0, 9.605, 11.977], [7.466, 0.176, 12.708], [1.348, 1.404, 8.907], [3.611, 1.467, 5.899], [2.461, 5.691, 5.386], [1.938, 8.872, 14.679], [8.666, 0.412, 7.497], [10.386, 5.167, 13.156], [1.766, 6.825, 7.633], [1.131, 10.292, 9.111], [6.324, 6.992, 7.572], [7.875, 4.434, 9.851], [3.772, 3.279, 11.19], [6.371, 1.542, 8.366], [6.106, 6.777, 5.966], [8.784, 10.367, 11.768], [8.414, 3.063, 7.644], [5.112, 5.533, 5.563], [10.161, 10.12, 9.751], [1.471, 6.856, 6.024], [6.49, 8.038, 10.089], [0.084, 1.997, 11.012], [4.819, 0.511, 5.222], [3.486, 4.71, 12.021], [8.879, 8.308, 6.903], [5.304, 3.418, 10.633], [3.632, 4.993, 7.61], [3.628, 3.132, 5.576], [2.01, 9.463, 10.274], [9.758, 1.307, 15.516], [9.513, 0.786, 10.657], [2.682, 7.252, 11.845], [1.202, 9.896, 5.969], [1.726, 8.403, 5.489], [6.373, 4.699, 10.573], [1.096, 9.805, 7.573], [4.09, 7.516, 8.652], [7.354, 10.024, 5.49], [0.876, 5.092, 11.836], [2.415, 3.238, 10.265], [0.944, 2.732, 9.78], [10.402, 6.494, 5.756], [4.149, 9.432, 24.344], [9.406, 9.427, 24.356], [5.296, 0.679, 24.778], [7.751, 5.883, 20.293], [0.742, 2.704, 19.232], [0.369, 2.427, 22.959], [3.671, 1.717, 16.198], [5.621, 5.931, 22.959], [5.292, 4.182, 24.773], [4.651, 9.625, 17.569], [4.145, 5.928, 24.343], [8.152, 2.427, 22.773], [4.053, 0.983, 18.013], [1.487, 0.679, 23.241], [9.61, 4.993, 19.818], [4.433, 5.153, 18.134], [3.799, 8.797, 19.91], [0.506, 6.628, 19.627], [0.372, 9.429, 22.96], [8.147, 5.93, 22.772], [5.986, 1.722, 18.255], [7.042, 4.113, 21.158], [8.472, 2.8, 18.702], [1.482, 7.678, 23.237], [6.959, 3.236, 17.268], [2.477, 2.578, 20.39], [2.643, 5.897, 19.169], [2.856, 0.684, 24.716], [1.899, 9.507, 20.192], [0.049, 7.673, 24.771], [3.513, 5.696, 20.886], [5.291, 7.679, 24.774], [2.156, 10.136, 15.628], [2.227, 0.276, 18.598], [8.11, 0.679, 24.734], [1.146, 6.419, 15.924], [4.146, 2.428, 24.346], [7.065, 0.828, 20.979], [2.894, 5.925, 22.754], [4.187, 1.427, 20.072], [1.483, 4.177, 23.238], [2.9, 9.44, 22.756], [8.514, 8.701, 16.809], [5.627, 9.432, 22.964], [5.911, 2.554, 20.219], [7.71, 6.198, 18.097], [2.852, 4.18, 24.712], [9.404, 2.424, 24.355], [0.367, 5.926, 22.955], [9.637, 10.268, 20.001], [8.106, 7.68, 24.729], [6.737, 4.18, 23.255], [0.048, 4.176, 24.773], [5.12, 6.466, 19.767], [2.899, 2.427, 22.755], [8.827, 3.75, 16.366], [2.852, 7.681, 24.706], [1.514, 0.838, 21.122], [8.074, 9.236, 20.614], [0.453, 5.724, 17.744], [9.401, 5.925, 24.354], [9.455, 6.308, 15.79], [8.105, 4.178, 24.729], [8.156, 9.437, 22.773], [10.131, 3.862, 18.06], [0.053, 0.676, 24.776], [9.227, 7.501, 20.194], [6.741, 0.68, 23.258], [1.086, 3.171, 16.453], [5.626, 2.429, 22.965], [6.736, 7.68, 23.256], [1.773, 4.32, 21.159], [1.708, 9.224, 13.092], [4.582, 5.776, 14.579], [3.305, 3.727, 14.535], [1.615, 7.582, 21.096], [6.742, 6.826, 15.253], [8.071, 1.554, 13.374], [7.631, 7.514, 12.067], [7.034, 2.313, 15.464], [2.846, 7.502, 14.941], [0.958, 8.414, 18.715], [9.422, 1.947, 20.715], [8.032, 7.044, 16.492], [6.968, 7.557, 21.213], [3.373, 3.243, 18.18], [8.741, 2.522, 14.791], [6.701, 8.868, 19.063], [2.839, 3.335, 16.192], [0.372, 10.094, 17.043], [5.062, 8.271, 18.701], [0.551, 8.281, 15.424], [9.62, 3.751, 13.669], [2.95, 5.29, 16.523], [4.26, 3.888, 20.657], [4.89, 7.052, 17.347], [5.379, 4.391, 16.433], [0.986, 5.37, 14.344]]}, "structure_after_r2SCAN": {"cell_angstrom": [10.5, 10.5, 30.0], "elements": "O O O Si O Si O Si O O O Si Si O Si O Si O O Si O O O Si Si O O O Si Si O Si O Si O Si O Si O Si O O Si O Si O O O O Si O O O O O O O O O O Si O Si O Si O O O O O Si O Hf Hf O Hf O O O O O O Hf O Hf Hf O Hf O Hf O O O O O Hf Hf Hf O O Hf O Hf O O O O Hf Hf O O O Hf O O O Hf O O Hf O O O Hf O O O O O O Hf O Hf O O O Hf O O Hf O O Hf O O Pr O O O O Pr O O O Pr W O O W O W Pr W O O O O O O O", "tags": "11101001101000111110100100000011100101010110010010110101001111001000111022211212212212111122111211121212112121212212112221222121211121221212122111111111111111111111111111", "positions_angstrom": [[2.378, 5.918, 9.853], [3.868, 1.907, 11.891], [4.542, 0.389, 9.816], [3.048, 6.274, 8.454], [5.587, 5.709, 9.608], [3.704, 4.766, 5.989], [3.866, 1.414, 7.499], [4.655, 0.556, 11.414], [9.245, 6.969, 12.033], [5.513, 8.206, 5.374], [6.649, 5.491, 11.995], [8.765, 9.824, 6.307], [5.03, 0.634, 8.316], [2.208, 0.648, 5.55], [2.477, 9.058, 11.558], [6.192, 0.52, 11.889], [5.656, 7.217, 9.017], [7.391, 9.788, 13.852], [8.435, 1.597, 9.834], [8.962, 6.721, 6.498], [5.627, 5.764, 18.358], [8.94, 5.704, 7.778], [10.147, 10.12, 5.462], [2.328, 5.845, 11.426], [7.987, 1.631, 8.294], [7.657, 6.452, 5.528], [0.04, 3.918, 8.935], [5.44, 9.821, 7.425], [5.764, 9.775, 5.818], [8.961, 4.293, 8.574], [3.923, 9.698, 12.008], [7.504, 0.538, 12.865], [1.332, 1.449, 8.869], [3.611, 1.467, 5.899], [2.461, 5.691, 5.386], [1.284, 10.016, 14.148], [8.666, 0.412, 7.497], [10.097, 5.874, 12.772], [1.766, 6.825, 7.633], [1.117, 10.342, 9.078], [6.324, 6.992, 7.572], [7.912, 4.412, 9.852], [3.823, 3.374, 11.131], [6.371, 1.542, 8.366], [6.106, 6.777, 5.966], [8.881, 10.801, 12.037], [8.414, 3.063, 7.644], [5.112, 5.533, 5.563], [10.236, 10.205, 9.916], [1.471, 6.856, 6.024], [6.342, 8.169, 10.099], [0.155, 2.147, 11.012], [4.819, 0.511, 5.222], [3.506, 4.81, 11.898], [8.879, 8.308, 6.903], [5.381, 3.478, 10.645], [3.632, 4.993, 7.61], [3.628, 3.132, 5.576], [2.136, 9.442, 10.025], [8.87, 2.622, 15.623], [9.583, 0.938, 10.734], [2.67, 7.419, 11.981], [1.202, 9.896, 5.969], [1.726, 8.403, 5.489], [6.453, 4.755, 10.574], [1.096, 9.805, 7.573], [4.09, 7.516, 8.652], [7.354, 10.024, 5.49], [0.862, 5.342, 11.873], [2.482, 3.29, 10.176], [0.993, 2.793, 9.738], [10.402, 6.494, 5.756], [3.499, 10.984, 23.89], [8.756, 10.979, 23.902], [4.646, 2.231, 24.324], [6.824, 7.359, 19.596], [-0.018, 4.22, 18.884], [-0.281, 3.979, 22.506], [2.869, 3.011, 15.874], [4.971, 7.482, 22.505], [4.642, 5.733, 24.319], [3.898, 11.053, 17.039], [3.495, 7.48, 23.889], [7.502, 3.979, 22.319], [3.306, 2.376, 17.7], [0.837, 2.231, 22.788], [8.68, 6.439, 19.24], [3.678, 6.475, 17.83], [2.934, 10.111, 19.326], [-0.328, 8.018, 19.137], [-0.278, 10.98, 22.507], [7.497, 7.482, 22.318], [5.223, 3.192, 17.81], [6.27, 5.666, 20.702], [7.693, 4.107, 18.32], [0.831, 9.229, 22.784], [6.198, 4.596, 16.749], [1.79, 4.175, 19.93], [1.912, 7.445, 18.668], [2.205, 2.235, 24.263], [0.767, 11.013, 19.684], [-0.601, 9.225, 24.317], [2.761, 7.415, 20.385], [4.641, 9.231, 24.321], [1.403, 11.462, 14.779], [1.428, 1.633, 18.12], [7.46, 2.231, 24.281], [0.388, 7.719, 15.547], [3.496, 3.98, 23.892], [6.445, 2.356, 20.497], [2.244, 7.477, 22.3], [3.52, 2.981, 19.71], [0.833, 5.729, 22.785], [2.25, 10.991, 22.302], [7.952, 10.196, 16.345], [4.977, 10.984, 22.51], [5.299, 4.054, 19.751], [6.915, 7.885, 17.334], [2.202, 5.732, 24.258], [8.753, 3.976, 23.902], [-0.284, 7.478, 22.502], [9.177, 11.557, 19.75], [7.456, 9.231, 24.275], [6.087, 5.731, 22.801], [-0.602, 5.728, 24.32], [4.519, 7.919, 19.316], [2.249, 3.978, 22.301], [8.061, 5.056, 15.91], [2.202, 9.233, 24.253], [0.811, 2.401, 20.667], [7.356, 10.651, 20.114], [-0.337, 7.045, 17.317], [8.751, 7.477, 23.901], [8.707, 7.687, 15.243], [7.455, 5.73, 24.275], [7.505, 10.988, 22.319], [9.302, 5.197, 17.613], [-0.597, 2.228, 24.322], [8.386, 8.928, 19.579], [6.091, 2.232, 22.804], [0.316, 4.436, 16.109], [4.976, 3.981, 22.511], [6.086, 9.232, 22.802], [1.087, 5.927, 20.694], [1.36, 9.752, 12.526], [3.777, 7.166, 14.445], [2.466, 5.064, 14.192], [0.825, 9.066, 20.603], [5.958, 7.909, 14.59], [7.683, 2.109, 13.358], [7.176, 7.753, 12.171], [6.255, 3.735, 14.851], [2.147, 8.764, 14.814], [0.1, 9.753, 18.157], [8.777, 3.351, 20.312], [7.316, 8.638, 15.724], [6.268, 9.084, 20.769], [2.554, 4.558, 17.855], [8.024, 3.603, 14.433], [5.879, 10.36, 18.643], [2.062, 4.644, 15.839], [-0.269, 11.358, 16.379], [4.26, 9.7, 18.182], [-0.151, 9.528, 14.839], [9.175, 4.581, 13.34], [2.168, 6.566, 16.238], [3.548, 5.571, 19.961], [4.088, 8.371, 16.903], [4.471, 5.564, 16.11], [0.291, 6.494, 14.109]]}, "notes_on_the_results": {"known_limit": "Where our DFT code holds a lanthanide's 4f shell in the core, it uses pslibrary's PAW files with an added f projector. That projector was set by agreement with VASP, so a repeat in VASP isn't wholly independent. "}, "run_times": ["melt and quench of 2 cells with the learned potential PET-MAD, 64 runs (170 atoms): 2,576 to 5,684 s each on 4 vCPUs (AMD EPYC, Intel Xeon).", "r²SCAN relaxation in our DFT code, 128 runs (170 atoms): 158 to 1,750 s each on 16 vCPUs (AMD EPYC, Intel Xeon).", "HSE06 single point in our DFT code, 4 runs (170 atoms): 580 to 999 s each on 16 vCPUs (AMD EPYC, Intel Xeon)."]}